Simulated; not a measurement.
{"formula": "Sr4Zr3TiO12", "space_group": "P-1", "property": "point defect", "of": {"defect": "Co on Zr's site", "site": ["Zr", "1a", 0, 0, 0]}, "method": {"name": "r²SCAN supercell at one k-point, searched from several starting structures in PBEsol, corrected for its size, and set against HSE06's band edges", "program": "VASP 6.6.1, with our DFT code for the band edges and the permittivity, and pydefect 0.10.1 for the correction", "known_error": "Twenty-nine levels of Ti to Cu, nearly all in tetrahedral semiconductors, were 0.2 eV from measured ones on average, but both in gaps of over 3.5 eV were 0.8 too high; formation energies were 0.5 eV off for Schottky and Frenkel pairs, nearly all in halides, and a like calculation of neutral oxygen vacancies was 0.8 eV off."}, "notes": ["Only the nearest neighbours are listed, so longer bonds may be left out.", "The remaining notes are on the crystal's structure and ground state.", "In a wide-gap oxide of Ti, V, Nb, Ta, Mo or W, the gap in r²SCAN is typically 0 to 15% below the measured edge of absorption, by our tests."], "caution": "Some of these results are doubtful; see the notes after them.", "structure": {"cell": {"a": 5.736, "b": 5.742, "c": 8.138, "alpha": 89.94, "beta": 89.97, "gamma": 89.94}, "sites": [["Sr", "2i", 0.0022, 0.4805, 0.7416], ["Sr", "2i", 0.4975, 0.9778, 0.7421], ["Zr", "1a", 0, 0, 0], ["Zr", "1b", 0, 0, 0.5], ["Zr", "1e", 0.5, 0.5, 0], ["Ti", "1h", 0.5, 0.5, 0.5], ["O", "2i", 0.0636, 0.9849, 0.2511], ["O", "2i", 0.2023, 0.7017, 0.9663], ["O", "2i", 0.2417, 0.7264, 0.5309], ["O", "2i", 0.2735, 0.241, 0.5287], ["O", "2i", 0.2985, 0.2022, 0.9694], ["O", "2i", 0.4424, 0.4916, 0.2592]], "relaxed_in": "r²SCAN", "starting_structure": "a calculated one from the Materials Project"}, "values": {"stable_charges": null, "transition_levels": null, "formation_energy_with_fermi_level_at_valence_band_top_eV": null, "formation_energy_with_fermi_level_in_mid_gap_eV": null}, "ground_state": {"method": "r²SCAN", "program": "our DFT code", "energy_above_hull_meV_per_atom": 14, "magnetic_order": "none"}, "notes_on_the_results": {"notes": ["Charges from +3 to −3 were calculated, in a supercell of 80 atoms whose images lie 11.5 Å apart. There, at one mean-value k-point, away from Γ, VASP relaxed 35 defect structures with PBEsol, and then, with r²SCAN, the best at each charge that the defect held. A relaxation stops, often at its first step in the second functional, once it is predicted to gain under 4 meV more in the first or 8 meV in the second, and that gain is counted. One that runs out of steps may have up to 50 meV left. The size correction (after Kumagai and Oba) uses a static permittivity of 65 to over 200 by axis. Of three sites it is on the one that is lowest at a charge of −1, by 0.08 and 0.40 eV in PBEsol. Its other charges were started only there, and on another site its levels may differ.", "The band edges are HSE06's, by our DFT code, 4.2 eV apart. Aligned by the mean electrostatic potential, HSE06's valence-band top lies 0.73 eV below r²SCAN's, and its conduction-band bottom 0.40 eV above r²SCAN's, whose gap is 3.11 eV with the supercell's settings. Unless it is said below, a deep level stays put while those edges move, so its depth changes by that edge's shift.", "The defect's levels aren't settled, since at a charge of −3 a run didn't finish or didn't settle.", "The study goes on without counting those runs of the defect, so none of the numbers below is settled. That leaves no calculated state at a charge of −3, though one there may be stable. It may lie far lower, so any formation energy below may be far too high, and any charge beyond those that were calculated is a guess. As the Fermi level rises through the gap, the defect's charge goes from +2 to +1, then 0, then −1, then −2. (+2/+1) lies 0.70 eV above the valence-band top and 3.54 eV below the conduction-band bottom. (+1/0) lies 1.17 eV above the valence-band top and 3.07 eV below the conduction-band bottom. (0/−1) lies 1.79 eV above the valence-band top and 2.45 eV below the conduction-band bottom. (−1/−2) lies 3.09 eV above the valence-band top and 1.15 eV below the conduction-band bottom.", "At a charge of −1, it has 6 O at 1.96 Å, where Zr had 6 O at 2.08 Å. At a charge of −2, with three unpaired electrons and 89% of the atoms' spin on one Co, it has 6 O at 2.09 Å, where Zr had 6 O at 2.08 Å. At a charge of 0, with one unpaired electron and 80% of the atoms' spin on one Co, it has 6 O at 1.91 to 1.96 Å, where Zr had 6 O at 2.08 Å. At a charge of +1, with two unpaired electrons and 64% of the atoms' spin on one Co, it has 6 O at 1.79 to 1.96 Å, where Zr had 6 O at 2.08 Å. At a charge of +2, with three unpaired electrons and 50% of the atoms' spin on one Co, it has 6 O at 1.79 to 1.96 Å, where Zr had 6 O at 2.08 Å.", "Formation energy, not settled: 0.51 eV with the Fermi level in mid-gap (−1.03 eV at the valence-band top and −2.76 eV at the conduction-band bottom), under the conditions of growth that favour the defect most, with chemical potentials, counted from the elements at 0 K, of −1.88 eV for Co and −9.55 eV for Zr, in equilibrium with O₂ gas at 1000 K and 1 bar, solid SrTiO₃ from the Materials Project, solid SrZrO₃ from the Materials Project, solid SrCo₃O₆ (structure by analogy) and solid Sr₄Ti₃O₁₀ from the Materials Project. Where the energy is below zero, the defect would form until it had moved the Fermi level. These energies put the crystal 14 meV per atom above its competing phases of other formulas, which is within the functional's error, so it is taken as level with them, which narrows the chemical potentials' range or fixes them.", "At a charge of 0 the defect can capture an electron from the conduction-band bottom, which frees 2.45 eV. Its luminescence isn't settled, since its levels aren't, so these numbers are only for information. The atoms then move, by 1.4 amu^½ Å in mass-weighted distance, and give 0.71 eV to phonons, so the emission peaks at 1.74 eV. Of that relaxation, 0.38 eV is the correction for the cell's size, mostly for the ions' polarisation beyond it. The motion and its forces are only those within the cell. By the forces that set off that motion, the phonons' mean energy is 73 meV, and so the Huang–Rhys factor is 9.8. That makes the band 0.54 eV wide at half its height in the cold, and 0.57 eV at 300 K. The two states' parabolas cross 1.1 eV up, which is the classical barrier to capture without light. Any error in HSE06's gap passes into these energies.", "At a charge of −3 at least one starting structure didn't settle, or rearranged the whole cell, and is left out. Where Co has a partly filled d or f shell, its levels are less sure, since r²SCAN misplaces such a shell. At a charge of +3 a state with four unpaired electrons lay lowest in PBEsol, but had some of its charge in a band. So the one that was kept, with no unpaired electrons, may be an excited state, and that charge more stable than it seems."]}, "run_times": {"this_property": ["Our DFT code, r²SCAN single point (20 atoms, 36 k-points): 22 s on 4 vCPUs (Intel Xeon Platinum 8488C).", "Our DFT code, HSE06 single point (20 atoms, 24 k-points): 62 s on 16 vCPUs (AMD EPYC).", "Our DFT code, r²SCAN single point with band energies (20 atoms, 64 k-points, bands at 4 k-points): 23 s on 4 vCPUs (Intel Xeon Platinum 8488C).", "Our DFT code, r²SCAN DFPT Γ-point phonons, permittivity and Born charges with their ground state (20 atoms, 36 k-points, further k-points of its own for the field's response): 3.0 min on 4 vCPUs (Intel Xeon 6975P-C).", "Our DFT code, r²SCAN DFPT Γ-point phonons with their ground state (20 atoms, 150 k-points): 2.1 min on 16 vCPUs (AMD EPYC).", "pydefect, finite-size charge corrections, 40 runs: 2 to 3 s each on 4 vCPUs (AMD EPYC), summing to 98 s.", "Its runs, timed or not, include those on the perfect crystal, and any on an element, but not those behind its hull of competing phases."]}}